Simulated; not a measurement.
{"formula": "Sr4FeNbO8", "space_group": "Cmmm", "property": "lattice thermal conductivity", "of": {"temperature_K": 300}, "method": {"name": "the phonons' Boltzmann equation with three-phonon, four-phonon and isotope scattering but none by spins, and wave-like tunnelling between branches, on forces from r²SCAN+U", "program": "The DFT code, phono3py 4.13 and FourPhonon 1.3, with our own scripts for the force constants", "known_error": "In our test of r²SCAN near 300 K on 7 crystals with such strongly damped phonons, it was typically a factor of 1.4 from the measured value, and mostly too low. None of those was a metal or a magnet, or held hydrogen."}, "notes": ["The crystal is taken as perfectly ordered, and any mixing of its elements on one kind of site, as in a solid solution, would usually lower the conductivity, and greatly if their masses differ widely.", "The conductivity is a mean over directions, for the perfect lattice as it is at 0 K, whether or not that survives to this temperature.", "The force constants were fitted to the forces in 50 randomly displaced supercells, with Born charges found by perturbation theory with PBEsol+U, on the crystal as relaxed in that, with a U of 3.5 eV on Fe.", "The forces are those of the antiferromagnetic state that was calculated, at 0 K. Heat that the spins carry is left out, and so is their scattering of phonons. That scattering would lower the lattice's part, above all where the spins are disordered. In our test at 300 K, MnF₂, MnO and MnTe, and NiO and Fe₂O₃ with a U, came out at 0.7 to 1.4 times their measured conductivities, but Cr₂O₃ at 3.4 times.", "The strongest bonds set the cubic forces' share, which says little of a loosely held atom.", "The carriers' medians are weighted by the heat that each mode carries, and that of the free path needn't be the product of the other two. These medians follow whichever modes still carry the heat, so more scattering can raise them.", "Branches are counted from the lowest at each wavevector.", "The phonons' mesh has 486 wavevectors, and a listed mode's share of the heat is that of all its equivalent wavevectors together. The modes nearest Γ also stand for the longer waves that the mesh misses, so their shares, and those of the lowest frequencies, depend on the mesh. The four-phonon rates are sampled at random, so the lifetime and share of a mode that is scattered mostly that way can be far off.", "Tunnelling between branches is in the conductivity, and is left out of the shares of the heat and of the medians.", "An element's sites are numbered in the order in which the structure lists them.", "The heat capacity and the diffusivity too are the vibrations' alone.", "Wavevectors q are in the reciprocal axes of the conventional cell. After ≡ comes the shortest equivalent one.", "The remaining notes are on the crystal's structure and ground state.", "In our tests on oxides, the gap in r²SCAN with a U missed measured ones by 0.5 eV on average, and was about as often too wide as too narrow.", "r²SCAN+U can choose the wrong magnetic order, or give one to a crystal that really has none."], "caution": "Some of these results are doubtful; see the notes after them.", "structure": {"cell": {"a": 5.593, "b": 12.662, "c": 5.589}, "sites": [["Sr", "4i", 0, 0.3525, 0], ["Sr", "4j", 0, 0.1448, 0.5], ["Fe", "2a", 0, 0, 0], ["Nb", "2c", 0.5, 0, 0.5], ["O", "4i", 0, 0.1617, 0], ["O", "4j", 0, 0.34, 0.5], ["O", "8o", 0.2521, 0, 0.2535]], "relaxed_in": "r²SCAN+U (U = 2.5 eV on Fe)", "starting_structure": "a guess, made by putting other elements into another crystal's structure, and relaxing or resizing it with learned potentials"}, "values": {"conductivity_W_per_m_K": 2.2, "conductivity_by_axis_W_per_m_K": {"a": 2.4, "b": 1.7, "c": 2.5}, "isotopically_pure_conductivity_W_per_m_K": 2.2, "conductivity_in_100_nm_grains_W_per_m_K": 2.0, "conductivity_by_axis_within_one_100_nm_grain_W_per_m_K": {"a": 2.2, "b": 1.6, "c": 2.2}, "frequency_below_which_heat_is_carried_in_100_nm_grains_cm-1": {"50%": 163, "90%": 383}, "percent_of_heat_by_the_lowest_three_branches_in_100_nm_grains": 19, "lattice_thermal_diffusivity_mm2_per_s": 0.91, "isochoric_heat_capacity_MJ_per_m3_K": 2.44, "heat_carriers": {"median_free_path_nm": 2.2, "median_speed_km_per_s": 3.2, "median_lifetime_ps": 0.73, "percent_of_heat_capacity_that_carries_half_the_heat": 3.6}, "frequency_below_which_heat_is_carried_cm-1": {"50%": 137, "90%": 371}, "percent_of_heat_by_frequency_cm-1": {"0 to 100": 39, "100 to 200": 24, "200 to 300": 18, "300 to 400": 11, "400 to 500": 1, "500 to 600": 4, "over 600": 3}, "percent_of_heat_by_branch": {"1": 9, "2": 12, "3": 1, "4": 15, "5": 1, "6": 1, "7 to 42": 60}, "modes_that_carry_the_most_heat": [{"branch": 4, "at": "q = (0, 0, 1/9)", "equivalent_wavevectors": 2, "frequency_cm-1": 42, "speed_km_per_s": 6.0, "lifetime_ps": 12, "percent_of_heat": 3.8}, {"branch": 4, "at": "q = (1/9, 0, 0)", "equivalent_wavevectors": 2, "frequency_cm-1": 42, "speed_km_per_s": 6.0, "lifetime_ps": 10, "percent_of_heat": 3.1}, {"branch": 4, "at": "q = (0, 1/3, 1/9)", "equivalent_wavevectors": 4, "frequency_cm-1": 71, "speed_km_per_s": 6.0, "lifetime_ps": 4.4, "percent_of_heat": 2.9}, {"branch": 2, "at": "q = (0, 0, 1/9)", "equivalent_wavevectors": 2, "frequency_cm-1": 26, "speed_km_per_s": 3.7, "lifetime_ps": 24, "percent_of_heat": 2.8}, {"branch": 1, "at": "q = (1/9, 0, 0)", "equivalent_wavevectors": 2, "frequency_cm-1": 24, "speed_km_per_s": 3.6, "lifetime_ps": 23, "percent_of_heat": 2.6}, {"branch": 4, "at": "q = (1/9, 0, 1/9)", "equivalent_wavevectors": 4, "frequency_cm-1": 60, "speed_km_per_s": 5.8, "lifetime_ps": 4.3, "percent_of_heat": 2.2}, {"branch": 2, "at": "q = (0, 1/3, 0)", "equivalent_wavevectors": 2, "frequency_cm-1": 30, "speed_km_per_s": 3.2, "lifetime_ps": 14, "percent_of_heat": 1.8}, {"branch": 4, "at": "q = (0, 1/3, 0)", "equivalent_wavevectors": 2, "frequency_cm-1": 58, "speed_km_per_s": 6.5, "lifetime_ps": 3.3, "percent_of_heat": 1.7}], "heat_capacity_weighted_anharmonic_linewidth_percent_of_frequency": 7.1, "that_linewidth_without_four_phonon_scattering_percent": 4.6, "cubic_forces_at_classical_thermal_displacements_percent_of_harmonic": 14, "four_phonon_percent_of_heat_carrying_phonons_scattering": 25, "tunnelling_percent_of_conductivity": 27}, "ground_state": {"method": "r²SCAN+U", "program": "dft", "energy_above_hull_meV_per_atom": 0, "magnetic_order": "antiferromagnetic"}, "notes_on_the_results": {"notes": ["The conductivity would be 36% higher without four-phonon scattering, and 2% lower in the relaxation-time approximation.", "Our own correction for the longest sound waves, which phono3py's mesh samples poorly, gives 8% of the conductivity.", "The grains' walls are taken to scatter every phonon. The conductivity in grains includes 0.59 W/(m K) of tunnelling, which was calculated again with the walls' scattering added to the modes' widths. The values by axis within one grain include tunnelling.", "Tunnelling isn't calculated again for the mean values without four-phonon scattering and with one isotope of each element, but is held at 0.59 W/(m K).", "By the fitted force constants, the lowest optical mode at Γ is 16 cm⁻¹, moving the atoms mostly along c, with 66% of its kinetic energy on O (29% on O1 and 19% on O3) and 34% on Sr (30% on Sr2); and the lowest mode of the waves that double the cell, at the zone-boundary point q = (1, 0, 0) ≡ (0, 1, 0), is 29 cm⁻¹, moving the atoms mostly along a, with 66% of its kinetic energy on O (25% on O1 and 21% on O2) and 34% on Sr (29% on Sr1). Under 40 cm⁻¹ the fit can be off by tens of cm⁻¹, and can hide a weak instability. A mode can be low because its atoms are heavy, so these shares needn't show which atom is held most loosely.", "At 300 K its phonons are strongly damped. Heat then also shifts their frequencies, which is left out, and can change the value by a third or more.", "In its harmonic spectrum, by frozen waves, a mode at Γ or on the zone's boundary is too soft, beside the calculation's noise, to be sure of its frequency or that it's real."]}, "run_times": {"this_property": ["Drawing of randomly displaced supercells: 3 s on 4 vCPUs (AMD EPYC).", "r²SCAN+U single point, 54 runs (spin-polarised): from 12 s (84 atoms, 2 k-points) to 90 s (112 atoms, 2×2×2 k-mesh) on 16 vCPUs (AMD EPYC), summing to 33 min.", "PBEsol+U single point (28 atoms, 24 k-points, spin-polarised): 20 s on 4 vCPUs (AMD EPYC).", "PBEsol+U single point (28 atoms, 135 k-points, spin-polarised): 21 s on 16 vCPUs (AMD EPYC).", "PBEsol+U relaxation (28 atoms, 24 k-points, spin-polarised, 5 steps): 15 s on 16 vCPUs (AMD EPYC).", "PBEsol+U single point with band energies, 2 runs (28 atoms, 135 k-points, spin-polarised): 28 s (bands at 46 k-points) and 31 s (bands at 30 k-points) on 16 vCPUs (AMD EPYC).", "PBEsol+U DFPT permittivity and Born charges with their ground state (28 atoms, 45 k-points, further k-points of its own for the field's response, spin-polarised): 74 s on 16 vCPUs (AMD EPYC).", "phono3py and FourPhonon, phonon Boltzmann transport with three-phonon scattering and randomly sampled four-phonon processes, after a fit of force constants to given forces (14 atoms, 486 three-phonon q-points): 4.2 min on 16 vCPUs (AMD EPYC).", "Together these used 11 vCPU-hours."]}}